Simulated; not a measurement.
{"formula": "GdYCu2O2Te2", "space_group": "P4mm", "property": "Bader charges", "method": {"name": "r²SCAN, with Bader's analysis of the density", "program": "our DFT code", "known_error": "In our tests on over 100 crystals, our DFT code's and VASP's mean charges of an element differed by 0.01 e in the median, and by about 0.3 e at most, in perchlorates, where our DFT code's match a calculation with all the electrons."}, "notes": ["A Bader charge is not an oxidation state: in a salt it's usually smaller, and in an alloy it also counts how the atoms share the space.", "Our own script averages the atoms' charges, and gives any maximum of the density on a bond between two like atoms of a non-metal or metalloid to those atoms.", "The values leave out spin–orbit coupling.", "The remaining notes are on the crystal's structure and ground state.", "The gap in r²SCAN is typically 20 to 30% too narrow, by our tests.", "With spin–orbit coupling a gap in r²SCAN is usually too narrow, so it needn't be nearer the real one than the gap without.", "r²SCAN can choose the wrong magnetic order, or give one to a crystal that really has none."], "values": {"mean_charges_e": {"Gd": 2.03, "Y": 2.14, "Cu": 0.24, "O": -1.41, "Te": -0.92}, "mean_basin_volumes_Å3": {"Gd": 15.9, "Y": 14.0, "Cu": 14.2, "O": 13.1, "Te": 32.9}}, "structure": {"cell": {"a": 4.002, "c": 9.385}, "sites": [["Gd", "1a", 0, 0, 0], ["Y", "1b", 0.5, 0.5, 0.2319], ["Cu", "2c", 0.5, 0, 0.6176], ["O", "2c", 0.5, 0, 0.1196], ["Te", "1a", 0, 0, 0.4328], ["Te", "1b", 0.5, 0.5, 0.802]], "relaxed_in": "r²SCAN", "starting_structure": "a calculated one from the Open Quantum Materials Database"}, "ground_state": {"method": "r²SCAN", "program": "our DFT code", "energy_above_hull_meV_per_atom": 39, "magnetic_order": "antiferromagnetic"}, "run_times": {"this_property": ["Our DFT code, r²SCAN single point with Bader charges (16 atoms, 128 k-points, spin-polarised): 98 s on 4 vCPUs (AMD EPYC)."]}}